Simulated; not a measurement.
{"formula": "Ca2BiO2(AsO4)", "space_group": "Cmc2_1", "property": "relaxed structure and formation energy", "method": {"name": "r²SCAN", "program": "dft", "known_error": "On oxides and halides in our tests, it missed measured formation enthalpies by 0.07 eV per atom and volumes by 1% on average. Its competing phases and elements may have used any of our builds. Put on one zero, their energies agreed within 0.13 meV per atom in nine of ten, but about one magnetic run in fifty ended in another state."}, "notes": ["A learned potential took the relaxation's first steps, and DFT finished it. No distortion of lower symmetry was looked for, except any that an order of spins or orbitals brings, so the crystal may be unstable against one.", "The values with spin–orbit coupling rest on a further run, with no atom moved. All the others leave it out. In our tests on four compounds of Pb, formation energies lay 0.12 eV per atom below measured enthalpies on average without the coupling, and 0.03 below with it.", "The hull is built from a list of measured and predicted phases of these elements, in the same method. Most of those were relaxed by a learned potential and then loosely by DFT, which in a few left the potential's cell as it was.", "Without spin–orbit coupling, which lowers free atoms of Tl, Pb, Bi and Po, the cohesive energy is too high.", "A label such as O1 counts that element's sites, in the structure's order.", "Our list of phases has no other structure of this formula, so none was compared.", "With spin–orbit coupling a gap in r²SCAN is usually too narrow, so it needn't be nearer the real one than the gap without."], "values": {"formation_energy_eV_per_atom": -2.306, "energy_above_hull_meV_per_atom": 0, "cohesive_energy_eV_per_atom": 4.94, "band_gap_eV": 3.8, "gap_is_direct": false, "least_direct_gap_eV": 3.85, "density_g_per_cm3": 5.2, "volume_Å3_per_atom": 14.69, "magnetic_order": "none", "formation_energy_with_spin_orbit_eV_per_atom": -2.263, "band_gap_with_spin_orbit_eV": 3.45, "least_direct_gap_with_spin_orbit_eV": 3.47, "dimensions_of_bonding": 3, "is_polar": true, "nearest_neighbours_Å": {"As–O": 1.69, "Bi–O": 2.2, "Ca–O": 2.29}, "neighbours": {"Ca": "7 O at 2.29 to 2.75 Å", "Bi": "4 O (2 at 2.20 and 2 at 2.24 Å) [BiO₄, all to one side, with angles of 74, 76, 78 and 122°]", "As": "4 O (1 at 1.69, 2 at 1.70 and 1 at 1.71 Å) [AsO₄ tetrahedron, angles 104 to 115°]", "O1": "1 As at 1.71 Å and 4 Ca (2 at 2.60 and 2 at 2.75 Å)", "O2 and O4": "1 As at 1.69 to 1.70 Å and 2 Ca at 2.37 to 2.55 Å", "O3": "2 Bi at 2.20 and 2.24 Å and 2 Ca at 2.29 and 2.32 Å"}, "shortest_distances_of_other_pairs_Å": {"Ca–Ca": 3.5, "Bi–Bi": 3.51, "Ca–Bi": 3.56}, "lowest_mixture_of_other_formulas": [{"formula": "Ca3(AsO4)2", "space_group": "R3", "share_of_atoms": 0.65, "formation_energy_eV_per_atom": -2.496, "structure_is_from": "the Materials Project"}, {"formula": "CaBi2O4", "space_group": "C2/c", "share_of_atoms": 0.35, "formation_energy_eV_per_atom": -1.875, "structure_is_from": "the Materials Project"}], "energy_above_that_mixture_meV_per_atom": -28}, "measured": ["Measured at an unlisted temperature: a = 8.885 Å, b = 11.972 Å and c = 5.545 Å (Radosavljevic et al., International Journal of Inorganic Materials 2, 543, 2000; COD 1526311). The relaxed volume is 0.4% smaller. In the measured cell, the relaxed fractional coordinates put every atom within 0.04 Å of its measured place.", "Measured: volume 14.75 Å³/atom (diffraction)."], "structure": {"cell": {"a": 8.872, "b": 11.927, "c": 5.553}, "sites": [["Ca", "8b", 0.1973, 0.1061, 0], ["Bi", "4a", 0, 0.4099, 0.0096], ["As", "4a", 0, 0.1821, 0.4561], ["O", "4a", 0, 0.0522, 0.3276], ["O", "4a", 0, 0.1823, 0.7599], ["O", "8b", 0.1523, 0.4977, 0.7498], ["O", "8b", 0.1566, 0.2447, 0.344]], "relaxed_in": "r²SCAN", "before_relaxation": {"source": "a measured one from the Crystallography Open Database", "space_group": "Cmc2_1", "cell": {"a": 8.885, "b": 11.972, "c": 5.545}, "sites": [["Ca", "8b", 0.1978, 0.1068, 0], ["Bi", "4a", 0, 0.4116, 0.013], ["As", "4a", 0, 0.1822, 0.458], ["O", "4a", 0, 0.0531, 0.33], ["O", "4a", 0, 0.1802, 0.765], ["O", "8b", 0.1509, 0.4981, 0.748], ["O", "8b", 0.1547, 0.2432, 0.347]]}}, "notes_on_the_results": {"notes": ["Through its 7 O, Ca shares a face with 1 Ca, edges with 2 Ca, 1 Bi and 1 As, and corners with 4 Ca, 2 Bi and 3 As. Through its 4 O, Bi shares edges with 2 Ca and 2 Bi, and corners with 4 Ca. Through its 4 O, As shares edges with 2 Ca, and corners with 6 Ca.", "The formation energy is relative to fcc Ca, rhombohedral Bi, black As (not its usual form) and O₂ molecules.", "The relaxed crystal is itself among the listed phases, one from the Materials Project, and the Materials Project or the COD lists a sample in its space group.", "No moments survive from a start with parallel spins.", "The band gap is indirect, from the zone-boundary point k = (0, 1, 0) to the zone-boundary point k = (0.5, 0.5, 0). The least direct gap lies at the zone-boundary point k = (0.5, 0.5, 0). Here k is in the reciprocal axes of the conventional cell.", "Without spin–orbit coupling, a wide gap in r²SCAN of an oxide of Bi is typically within about 10% of the measured edge of absorption."]}, "run_times": {"relaxation_and_ground_state": ["r²SCAN single point, 2 runs (20 atoms): 14 s (24 k-points) and 32 s (36 k-points, spin-polarised) on 4 vCPUs (AMD EPYC).", "r²SCAN single point (20 atoms, 175 k-points): 13 s on 16 vCPUs (AMD EPYC).", "r²SCAN relaxation (20 atoms, 36 k-points, 6 steps): 12 s on 16 vCPUs (AMD EPYC).", "r²SCAN single point with band energies (20 atoms, 36 k-points, bands at 58 k-points): 15 s on 16 vCPUs (AMD EPYC).", "r²SCAN single point with band energies (20 atoms, 36 k-points, bands at 24 k-points): 31 s on 4 vCPUs (AMD EPYC).", "r²SCAN+SOC single point with band energies, 2 runs (20 atoms, 24 k-points): 24 s (with a search for the band edges over many further k-points) and 27 s (bands at 12 k-points) on 16 vCPUs (AMD EPYC).", "Together these used 29 vCPU-minutes."]}}